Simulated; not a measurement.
{"formula": "MoFe2P12", "space_group": "Pbcn", "property": "point defect", "of": {"defect": "As on P's site", "site": ["P", "8d", 0.0872, 0.4381, 0.3559]}, "method": {"name": "HSE06 supercell at one k-point, with the atoms held where r²SCAN left them after a search in PBEsol, and corrected for its size", "program": "VASP 6.6.1, with our DFT code for the band gap and the permittivities, and pydefect 0.10.1 for the correction"}, "notes": ["VASP then ran HSE06 on one of the defect's structures and on the perfect cell, with the atoms held. Those are the states that were stable in r²SCAN or might become so, and the hybrid hasn't tested any other charge. The valence-band top is the perfect cell's highest level, moved by r²SCAN's step from its k-point to the true top, and the gap of 0.6 eV is HSE06's by our DFT code.", "An electron that might trap itself beside it wasn't sought. Only the nearest neighbours are listed, so longer bonds may be left out.", "HSE06 may make the gap of a non-magnetic compound of Fe far too wide, as it does pyrite's by over 1 eV, so levels may lie nearer one edge or both than is given.", "The remaining notes are on the crystal's structure and ground state.", "r²SCAN puts the magnetic metals Cr, Fe and Co too low in energy beside many of their compounds, so one that has been made can seem unstable, most of all where that element is among its competing phases."], "caution": "The crystal's structure or ground state is in some doubt; see the notes after the results.", "values": {"host_band_gap_eV": 0.64, "stable_charges": [0], "transition_levels": []}, "structure": {"cell": {"a": 13.734, "b": 5.676, "c": 11.102}, "sites": [["Mo", "4c", 0, 0.1001, 0.25], ["Fe", "8d", 0.1505, 0.3961, 0.5417], ["P", "8d", 0.0081, 0.2461, 0.6012], ["P", "8d", 0.0872, 0.4381, 0.3559], ["P", "8d", 0.0917, 0.235, 0.0609], ["P", "8d", 0.1686, 0.016, 0.8044], ["P", "8d", 0.1893, 0.3807, 0.7295], ["P", "8d", 0.2025, 0.0315, 0.5002]], "relaxed_in": "r²SCAN", "starting_structure": "a measured one from the Crystallography Open Database"}, "ground_state": {"method": "r²SCAN", "program": "our DFT code", "energy_above_hull_meV_per_atom": 3, "magnetic_order": "none"}, "notes_on_the_results": {"notes": ["Charges from +2 to −2 were calculated, in a supercell of 120 atoms whose images lie 11.4 Å apart. There, at one mean-value k-point, away from Γ, VASP relaxed 17 defect structures with PBEsol, and then, with r²SCAN, the best at each charge that the defect held. A relaxation stops, often at its first step in the second functional, once it is predicted to gain under 4 meV more in the first or 8 meV in the second, and that gain is counted. One that runs out of steps may have up to 50 meV left. The size correction (after Kumagai and Oba) uses a static permittivity of 23 to 24 by axis, from our DFT code's perturbation theory with r²SCAN. That functional gives this crystal a direct gap of only 0.53 eV, so the permittivity is a rough one, from a coarse k-mesh that avoids the points of high symmetry. Of three sites it is on the one that is lowest at a charge of 0, by 0.04 and 0.08 eV in PBEsol. Its other charges were started only there, and on another site its levels may differ. Of the six sites that P has, only three were calculated.", "The defect is neutral at every Fermi level, with no level found in the gap. No positive state was found to be stable in the gap. No negative state was found to be stable in the gap.", "Counting from the valence-band top, the study from r²SCAN's energies, in the same gap, has no level in the gap.", "At a charge of 0, it has 1 Fe at 2.32 Å, 2 P at 2.32 to 2.35 Å and 1 Mo at 2.59 Å, where P had 2 P at 2.23 to 2.27 Å, 1 Fe at 2.25 Å and 1 Mo at 2.55 Å.", "The remaining notes are on the crystal's structure and ground state.", "In r²SCAN, a gap as narrow as this crystal's is often half the real one, or less."], "on_the_method": {"known_error": "This sort of defect wasn't checked systematically, but donors' levels deeper than 0.1 eV were 0.3 eV from measured ones on average, and anion vacancies' 0.5 eV."}}, "run_times": {"this_property": ["Our DFT code, r²SCAN single point (60 atoms, 12 k-points): 29 s on 4 vCPUs (AMD EPYC).", "Our DFT code, HSE06 single point with band energies (60 atoms, 8 k-points, bands at 2 k-points): 6.2 min on 32 vCPUs (AMD EPYC).", "Our DFT code, r²SCAN single point with band energies (60 atoms, 45 k-points, bands at 4 k-points): 18 s on 16 vCPUs (AMD EPYC).", "Our DFT code, r²SCAN DFPT permittivity and Born charges with their ground state (60 atoms, 12 k-points): 30 min on 16 vCPUs (AMD EPYC).", "Our DFT code, r²SCAN DFPT Γ-point phonons with their ground state (60 atoms, 12 k-points): 11 h on 16 vCPUs (AMD EPYC).", "pydefect, finite-size charge corrections, 12 runs: 3 to 4 s each on 4 vCPUs (AMD EPYC), summing to 37 s.", "Its runs, timed or not, include those on the perfect crystal, and the semilocal search for the defect's structures."]}}